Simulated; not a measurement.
{"formula": "NiSeO3", "space_group": "Pnma", "property": "shifts of the vibrations at Γ with pressure", "method": {"name": "harmonic modes at Γ, from force constants by displacements in r²SCAN+U, in cells with 2% less and more volume, with the shape and atoms relaxed, in the same magnetic order", "program": "The DFT code, with our own scripts for the modes and their slopes", "known_error": "We haven't tested a magnet's slopes against measurement, but in 14 insulators without moments, half of 62 measured slopes, all under 10 cm⁻¹ per GPa, were met within 0.4."}, "notes": ["A Grüneisen parameter is −d ln ν/d ln V, and a slope is that times the frequency over the bulk modulus, both at zero pressure and 0 K.", "In our tests, two codes' Grüneisen parameters differed by up to 0.15 for lines above 170 cm⁻¹, and mostly by up to 0.4 for those from 90 to 150, and none under 90 was compared. For a line near 90 cm⁻¹ that pressure softens fast, they were −5.9 and −4.4.", "Polar modes are taken at their transverse frequencies.", "The remaining notes are on the crystal's structure and ground state.", "A real form can lie above another if it is made at high pressure or temperature. DFT can also misrank two forms, as r²SCAN puts rutile above anatase, and hcp Co above bcc.", "In our tests on oxides of divalent Mn or Ni, the gap in r²SCAN with a U was mostly too narrow, by up to 1.8 eV.", "r²SCAN+U can choose the wrong magnetic order, or give one to a crystal that really has none."], "structure": {"cell": {"a": 5.903, "b": 7.548, "c": 4.949}, "sites": [["Ni", "4a", 0, 0, 0], ["Se", "4c", 0.0212, 0.25, 0.4805], ["O", "4c", 0.0719, 0.25, 0.8237], ["O", "8d", 0.183, 0.0753, 0.361]], "relaxed_in": "r²SCAN+U (U = 2.4 eV on Ni)", "starting_structure": "a calculated one from the Materials Project"}, "values": {"highest_mode_slope_cm-1_per_GPa": 2.4, "highest_mode_gruneisen_parameter": 0.35, "least_gruneisen_parameter_of_modes_from_50_cm-1": 0.21, "modes": [{"frequency_cm-1": 128, "symmetry": "B2u", "allowed_in": "infrared", "gruneisen_parameter": 0.9, "slope_cm-1_per_GPa": 1.0, "kinetic_energy_and_motion": "Ni 73%, O 19%"}, {"frequency_cm-1": 135, "symmetry": "Au", "allowed_in": "neither Raman nor infrared", "gruneisen_parameter": 0.9, "slope_cm-1_per_GPa": 1.1, "kinetic_energy_and_motion": "Se 52%, Ni 34%"}, {"frequency_cm-1": 138, "symmetry": "B3u", "allowed_in": "infrared", "gruneisen_parameter": 1.6, "slope_cm-1_per_GPa": 1.9, "kinetic_energy_and_motion": "Ni 50%, Se 41%"}, {"frequency_cm-1": 146, "symmetry": "B1u", "allowed_in": "infrared", "gruneisen_parameter": 1.7, "slope_cm-1_per_GPa": 2.2, "kinetic_energy_and_motion": "Se 45%, Ni 42%"}, {"frequency_cm-1": 153, "symmetry": "Ag", "allowed_in": "Raman", "gruneisen_parameter": 1.6, "slope_cm-1_per_GPa": 2.2, "kinetic_energy_and_motion": "Se 76%, O 24%; shifts SeO₃ groups"}, {"frequency_cm-1": 160, "symmetry": "B3g", "allowed_in": "Raman", "gruneisen_parameter": 1.7, "slope_cm-1_per_GPa": 2.4, "kinetic_energy_and_motion": "Se 73%, O 27%; shifts SeO₃ groups"}, {"frequency_cm-1": 165, "symmetry": "B2g", "allowed_in": "Raman", "gruneisen_parameter": 1.1, "slope_cm-1_per_GPa": 1.6, "kinetic_energy_and_motion": "Se 77%, O 23%; shifts SeO₃ groups"}, {"frequency_cm-1": 170, "symmetry": "B1g", "allowed_in": "Raman", "gruneisen_parameter": 1.01, "slope_cm-1_per_GPa": 1.5, "kinetic_energy_and_motion": "Se 72%, O 28%; shifts SeO₃ groups"}, {"frequency_cm-1": 172, "symmetry": "Au", "allowed_in": "neither Raman nor infrared", "gruneisen_parameter": 1.58, "slope_cm-1_per_GPa": 2.4, "kinetic_energy_and_motion": "Ni 85%"}, {"frequency_cm-1": 175, "symmetry": "Au", "allowed_in": "neither Raman nor infrared", "gruneisen_parameter": 0.87, "slope_cm-1_per_GPa": 1.3, "kinetic_energy_and_motion": "Ni 78%"}, {"frequency_cm-1": 189, "symmetry": "Ag", "allowed_in": "Raman", "gruneisen_parameter": 1.79, "slope_cm-1_per_GPa": 3.0, "kinetic_energy_and_motion": "Se 70%, O 30%; shifts SeO₃ groups"}, {"frequency_cm-1": 190, "symmetry": "B2u", "allowed_in": "infrared", "gruneisen_parameter": 2.91, "slope_cm-1_per_GPa": 4.8, "kinetic_energy_and_motion": "Ni 93%"}, {"frequency_cm-1": 204, "symmetry": "B3u", "allowed_in": "infrared", "gruneisen_parameter": 2.02, "slope_cm-1_per_GPa": 3.6, "kinetic_energy_and_motion": "Ni 77%, Se 20%"}, {"frequency_cm-1": 210, "symmetry": "B1u", "allowed_in": "infrared", "gruneisen_parameter": 1.86, "slope_cm-1_per_GPa": 3.4, "kinetic_energy_and_motion": "Ni 97%"}, {"frequency_cm-1": 211, "symmetry": "B2g", "allowed_in": "Raman", "gruneisen_parameter": 1.25, "slope_cm-1_per_GPa": 2.3, "kinetic_energy_and_motion": "Se 81%, O 19%; shifts SeO₃ groups"}, {"frequency_cm-1": 215, "symmetry": "Au", "allowed_in": "neither Raman nor infrared", "gruneisen_parameter": 1.64, "slope_cm-1_per_GPa": 3.1, "kinetic_energy_and_motion": "Ni 46%, O 41%"}, {"frequency_cm-1": 228, "symmetry": "B3u", "allowed_in": "infrared", "gruneisen_parameter": 1.58, "slope_cm-1_per_GPa": 3.2, "kinetic_energy_and_motion": "Ni 68%, Se 18%"}, {"frequency_cm-1": 231, "symmetry": "B1u", "allowed_in": "infrared", "gruneisen_parameter": 1.6, "slope_cm-1_per_GPa": 3.2, "kinetic_energy_and_motion": "Ni 63%, Se 23%"}, {"frequency_cm-1": 232, "symmetry": "B2u", "allowed_in": "infrared", "gruneisen_parameter": 1.17, "slope_cm-1_per_GPa": 2.4, "kinetic_energy_and_motion": "Ni 66%, O 20%"}, {"frequency_cm-1": 234, "symmetry": "Au", "allowed_in": "neither Raman nor infrared", "gruneisen_parameter": 1.27, "slope_cm-1_per_GPa": 2.6, "kinetic_energy_and_motion": "O 60%, Ni 39%; turns SeO₃ groups"}, {"frequency_cm-1": 238, "symmetry": "B1u", "allowed_in": "infrared", "gruneisen_parameter": 1.81, "slope_cm-1_per_GPa": 3.8, "kinetic_energy_and_motion": "O 34%, Ni 33%, Se 33%"}, {"frequency_cm-1": 256, "symmetry": "Ag", "allowed_in": "Raman", "gruneisen_parameter": 1.23, "slope_cm-1_per_GPa": 2.8, "kinetic_energy_and_motion": "O 90%; turns SeO₃ groups"}, {"frequency_cm-1": 261, "symmetry": "B3u", "allowed_in": "infrared", "gruneisen_parameter": 1.76, "slope_cm-1_per_GPa": 4.0, "kinetic_energy_and_motion": "Ni 53%, O 27%, Se 20%"}, {"frequency_cm-1": 275, "symmetry": "B2u", "allowed_in": "infrared", "gruneisen_parameter": 0.82, "slope_cm-1_per_GPa": 2.0, "kinetic_energy_and_motion": "O 70%, Ni 20%; turns SeO₃ groups"}, {"frequency_cm-1": 289, "symmetry": "B2g", "allowed_in": "Raman", "gruneisen_parameter": 1.33, "slope_cm-1_per_GPa": 3.4, "kinetic_energy_and_motion": "O 94%; turns SeO₃ groups"}, {"frequency_cm-1": 293, "symmetry": "B3u", "allowed_in": "infrared", "gruneisen_parameter": 1.26, "slope_cm-1_per_GPa": 3.2, "kinetic_energy_and_motion": "O 77%; turns SeO₃ groups"}, {"frequency_cm-1": 303, "symmetry": "B1g", "allowed_in": "Raman", "gruneisen_parameter": 2.02, "slope_cm-1_per_GPa": 5.4, "kinetic_energy_and_motion": "O 95%; turns SeO₃ groups"}, {"frequency_cm-1": 312, "symmetry": "B1u", "allowed_in": "infrared", "gruneisen_parameter": 1.63, "slope_cm-1_per_GPa": 4.5, "kinetic_energy_and_motion": "O 64%, Ni 31%; turns SeO₃ groups"}, {"frequency_cm-1": 313, "symmetry": "B3g", "allowed_in": "Raman", "gruneisen_parameter": 1.29, "slope_cm-1_per_GPa": 3.5, "kinetic_energy_and_motion": "O 98%; turns SeO₃ groups"}, {"frequency_cm-1": 330, "symmetry": "B1g", "allowed_in": "Raman", "gruneisen_parameter": 1.91, "slope_cm-1_per_GPa": 5.5, "kinetic_energy_and_motion": "O 96%; turns SeO₃ groups"}, {"frequency_cm-1": 336, "symmetry": "Au", "allowed_in": "neither Raman nor infrared", "gruneisen_parameter": 2.54, "slope_cm-1_per_GPa": 7.5, "kinetic_energy_and_motion": "O 84%, Ni 15%; turns SeO₃ groups"}, {"frequency_cm-1": 347, "symmetry": "B2u", "allowed_in": "infrared", "gruneisen_parameter": 2.69, "slope_cm-1_per_GPa": 8.2, "kinetic_energy_and_motion": "O 84%; turns SeO₃ groups"}, {"frequency_cm-1": 374, "symmetry": "B1u", "allowed_in": "infrared", "gruneisen_parameter": 0.55, "slope_cm-1_per_GPa": 1.8, "kinetic_energy_and_motion": "O 88%; bends SeO₃ groups"}, {"frequency_cm-1": 388, "symmetry": "B3u", "allowed_in": "infrared", "gruneisen_parameter": 0.48, "slope_cm-1_per_GPa": 1.6, "kinetic_energy_and_motion": "O 87%; bends SeO₃ groups"}, {"frequency_cm-1": 389, "symmetry": "Ag", "allowed_in": "Raman", "gruneisen_parameter": 0.77, "slope_cm-1_per_GPa": 2.6, "kinetic_energy_and_motion": "O 92%; bends SeO₃ groups"}, {"frequency_cm-1": 421, "symmetry": "B2g", "allowed_in": "Raman", "gruneisen_parameter": 0.89, "slope_cm-1_per_GPa": 3.3, "kinetic_energy_and_motion": "O 95%; bends SeO₃ groups"}, {"frequency_cm-1": 423, "symmetry": "B3g", "allowed_in": "Raman", "gruneisen_parameter": 1.58, "slope_cm-1_per_GPa": 5.9, "kinetic_energy_and_motion": "O 100%; turns SeO₃ groups"}, {"frequency_cm-1": 430, "symmetry": "B1g", "allowed_in": "Raman", "gruneisen_parameter": 1.37, "slope_cm-1_per_GPa": 5.2, "kinetic_energy_and_motion": "O 100%; bends SeO₃ groups"}, {"frequency_cm-1": 434, "symmetry": "B3g", "allowed_in": "Raman", "gruneisen_parameter": 1.38, "slope_cm-1_per_GPa": 5.3, "kinetic_energy_and_motion": "O 94%; bends SeO₃ groups"}, {"frequency_cm-1": 448, "symmetry": "Au", "allowed_in": "neither Raman nor infrared", "gruneisen_parameter": 1.64, "slope_cm-1_per_GPa": 6.4, "kinetic_energy_and_motion": "O 96%; bends SeO₃ groups"}, {"frequency_cm-1": 455, "symmetry": "Ag", "allowed_in": "Raman", "gruneisen_parameter": 0.85, "slope_cm-1_per_GPa": 3.4, "kinetic_energy_and_motion": "O 91%; bends SeO₃ groups"}, {"frequency_cm-1": 471, "symmetry": "B2u", "allowed_in": "infrared", "gruneisen_parameter": 1.34, "slope_cm-1_per_GPa": 5.5, "kinetic_energy_and_motion": "O 94%; bends SeO₃ groups"}, {"frequency_cm-1": 477, "symmetry": "B3u", "allowed_in": "infrared", "gruneisen_parameter": 0.99, "slope_cm-1_per_GPa": 4.1, "kinetic_energy_and_motion": "O 85%; bends SeO₃ groups"}, {"frequency_cm-1": 481, "symmetry": "B1u", "allowed_in": "infrared", "gruneisen_parameter": 0.77, "slope_cm-1_per_GPa": 3.2, "kinetic_energy_and_motion": "O 88%; bends SeO₃ groups"}, {"frequency_cm-1": 506, "symmetry": "B2g", "allowed_in": "Raman", "gruneisen_parameter": 0.82, "slope_cm-1_per_GPa": 3.6, "kinetic_energy_and_motion": "O 94%; bends SeO₃ groups"}, {"frequency_cm-1": 644, "symmetry": "B2u", "allowed_in": "infrared", "gruneisen_parameter": 0.37, "slope_cm-1_per_GPa": 2.1, "kinetic_energy_and_motion": "O 86%; stretches Se–O antisymmetrically"}, {"frequency_cm-1": 651, "symmetry": "B3g", "allowed_in": "Raman", "gruneisen_parameter": 0.45, "slope_cm-1_per_GPa": 2.6, "kinetic_energy_and_motion": "O 82%, Se 18%; stretches Se–O antisymmetrically"}, {"frequency_cm-1": 655, "symmetry": "Au", "allowed_in": "neither Raman nor infrared", "gruneisen_parameter": 0.25, "slope_cm-1_per_GPa": 1.4, "kinetic_energy_and_motion": "O 85%; stretches Se–O antisymmetrically"}, {"frequency_cm-1": 663, "symmetry": "Ag", "allowed_in": "Raman", "gruneisen_parameter": 0.51, "slope_cm-1_per_GPa": 3.0, "kinetic_energy_and_motion": "O 84%, Se 16%; stretches Se–O antisymmetrically"}, {"frequency_cm-1": 664, "symmetry": "B1u", "allowed_in": "infrared", "gruneisen_parameter": 0.45, "slope_cm-1_per_GPa": 2.6, "kinetic_energy_and_motion": "O 83%, Se 17%; stretches Se–O antisymmetrically"}, {"frequency_cm-1": 674, "symmetry": "B2g", "allowed_in": "Raman", "gruneisen_parameter": 0.41, "slope_cm-1_per_GPa": 2.4, "kinetic_energy_and_motion": "O 85%, Se 15%; stretches Se–O antisymmetrically"}, {"frequency_cm-1": 679, "symmetry": "B3u", "allowed_in": "infrared", "gruneisen_parameter": 0.48, "slope_cm-1_per_GPa": 2.9, "kinetic_energy_and_motion": "O 82%, Se 17%; stretches Se–O antisymmetrically"}, {"frequency_cm-1": 737, "symmetry": "Ag", "allowed_in": "Raman", "gruneisen_parameter": 0.21, "slope_cm-1_per_GPa": 1.4, "kinetic_energy_and_motion": "O 90%; stretches Se–O symmetrically"}, {"frequency_cm-1": 737, "symmetry": "B1g", "allowed_in": "Raman", "gruneisen_parameter": 0.31, "slope_cm-1_per_GPa": 2.0, "kinetic_energy_and_motion": "O 81%, Se 19%; stretches Se–O antisymmetrically"}, {"frequency_cm-1": 746, "symmetry": "B2g", "allowed_in": "Raman", "gruneisen_parameter": 0.29, "slope_cm-1_per_GPa": 1.9, "kinetic_energy_and_motion": "O 90%; stretches Se–O symmetrically"}, {"frequency_cm-1": 751, "symmetry": "B3u", "allowed_in": "infrared", "gruneisen_parameter": 0.28, "slope_cm-1_per_GPa": 1.9, "kinetic_energy_and_motion": "O 90%; stretches Se–O symmetrically"}, {"frequency_cm-1": 777, "symmetry": "B1u", "allowed_in": "infrared", "gruneisen_parameter": 0.35, "slope_cm-1_per_GPa": 2.4, "kinetic_energy_and_motion": "O 89%; stretches Se–O symmetrically"}], "bulk_modulus_GPa": 114, "percent_change_of_axes_for_1_percent_of_volume": {"a": 0.37, "b": 0.4, "c": 0.23}}, "ground_state": {"method": "r²SCAN+U", "program": "dft", "energy_above_hull_meV_per_atom": 17, "magnetic_order": "antiferromagnetic"}, "notes_on_the_results": {"notes": ["A separate calculation of its harmonic spectrum, by frozen waves, found no imaginary mode at its own wavevectors.", "The remaining notes are on the crystal's structure and ground state.", "The crystal lies 17 meV per atom above another structure of this formula, one from the Materials Project in space group C2/c."]}, "run_times": {"this_property": ["r²SCAN+U relaxation in a fixed cell, 6 runs (20 atoms, 180 k-points, spin-polarised): from 31 s (2 steps) to 70 s (6 steps) on 16 vCPUs (AMD EPYC), summing to 4.8 min.", "r²SCAN+U finite-difference Γ-point phonons with their ground state, 3 runs (20 atoms, 54 k-points, spin-polarised): 6.0 to 6.3 min each on 16 vCPUs (AMD EPYC), summing to 19 min.", "Together these used 6.2 vCPU-hours."]}}